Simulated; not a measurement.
{"formula": "Tl2Hg3F8", "space_group": "C2/m", "property": "effective masses", "method": {"name": "r²SCAN without spin–orbit coupling or phonons, as the bare bands' conductivity masses, averaged over each edge's carriers at 300 K", "program": "The DFT code and BoltzTraP2 26.3.1", "known_error": "We have no test on bands as narrow as its holes', whose masses depend strongly on the functional, and whose real carriers often hop as small polarons, while in our tests the electrons' masses of 12 semiconductors were 8% off HSE06's."}, "notes": ["A carrier's mass is the harmonic mean over directions.", "The distance to the next band is the least at one k-point, among the states within 0.1 eV of the edge.", "Spin–orbit coupling on its heavy atoms can change the masses markedly.", "Coordinates of k are in the reciprocal axes of the conventional cell.", "The remaining notes are on the crystal's structure and ground state.", "Without spin–orbit coupling, the gap in r²SCAN of a halide of Tl or Pb is typically about 10% too narrow."], "values": {"electron_mass_mₑ": 0.69, "electron_masses_by_direction_mₑ": {"at 13° from the normal to the bc plane": 0.46, "at 13° from c": 0.82, "along b": 1.0}, "electron_density_of_states_mass_mₑ": 0.72, "effective_density_of_conduction_states_at_300_K_per_cm3": 1.5e+19, "conduction_bottom_at": "zone-boundary point k = (1, 0, 0)", "distance_to_the_next_conduction_band_eV": 1.86, "hole_mass_mₑ": 4.1, "hole_masses_by_direction_mₑ": {"at 16° from a": 3.5, "at 16° from the normal to the ab plane": 4.2, "along b": 5.0}, "hole_density_of_states_mass_mₑ": 11, "effective_density_of_valence_states_at_300_K_per_cm3": 8.7e+20, "valence_top_at": "near k = (0.24, 0.25, 0.26)", "distance_to_the_next_valence_band_eV": 0.06}, "structure": {"cell": {"a": 12.687, "b": 7.228, "c": 6.109, "beta": 111.59}, "sites": [["Tl", "4i", 0.2853, 0, 0.8404], ["Hg", "2a", 0, 0, 0], ["Hg", "4h", 0, 0.257, 0.5], ["F", "4i", 0.0965, 0, 0.4192], ["F", "4i", 0.3959, 0, 0.5488], ["F", "8j", 0.1049, 0.2132, 0.894]], "relaxed_in": "r²SCAN", "starting_structure": "a calculated one from the Alexandria database"}, "ground_state": {"method": "r²SCAN", "program": "dft", "energy_above_hull_meV_per_atom": 55, "magnetic_order": "none"}, "notes_on_the_results": {"notes": ["The valence band comes within 0.02 eV of its top at a point near k = (0.41, 0, 0.28) too."]}, "run_times": {"this_property": ["r²SCAN single point with band energies, 5 runs (13 atoms, 48 k-points): from 11 s (bands at 66 k-points) to 34 s (bands at 320 k-points) on 16 vCPUs (Intel Xeon), summing to 1.7 min.", "r²SCAN single point with band energies, 2 runs (13 atoms, 48 k-points): 12 s (bands at 1 k-point) and 23 s (bands at 28 k-points) on 4 vCPUs (Intel Xeon).", "BoltzTraP2, band interpolation and Boltzmann transport (13 atoms, 3 bands, 617 irreducible k-points): 32 s on 4 vCPUs (AMD EPYC).", "Together these used 32 vCPU-minutes."]}}